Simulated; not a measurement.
{"formula": "La2NbO5", "space_group": "I4/m", "property": "elastic stiffness", "method": {"name": "r²SCAN, from the stresses under strains of about 1% with the atoms relaxed, at 0 K", "program": "dft", "known_error": "In our tests of r²SCAN on semiconductors and insulators without moments, the bulk modulus was typically 6% from the measured one (167 crystals), and the shear modulus 4%, mostly too high (57)."}, "notes": ["The constants are the independent ones, in Voigt's notation, with x along a and y in the plane of a and b.", "The first three moduli are a polycrystal's, as Hill's means of Reuss's and Voigt's bounds, and they give the sound speeds and the Debye temperature. The hydrostatic bulk modulus is a single crystal's, in the limit of zero pressure. The minimum conductivity is Cahill's estimate of what vibrations alone would carry in the same solid fully disordered, at high temperature, and isn't the crystal's.", "An elastically stable crystal can still have unstable vibrations.", "The remaining notes are on the crystal's structure and ground state.", "The gap in r²SCAN is typically 20 to 30% too narrow, by our tests."], "structure": {"cell": {"a": 8.995, "c": 6.176}, "sites": [["La", "8h", 0.1122, 0.3255, 0], ["Nb", "4e", 0, 0, 0.2749], ["O", "4d", 0, 0.5, 0.25], ["O", "16i", 0.0935, 0.8096, 0.227]], "relaxed_in": "r²SCAN", "starting_structure": "a calculated one from the Open Quantum Materials Database"}, "values": {"bulk_modulus_GPa": 129, "shear_modulus_GPa": 55.1, "young_modulus_GPa": 145, "poisson_ratio": 0.31, "elastically_stable": true, "elastic_constants_GPa": {"C11": 240, "C12": 87.6, "C13": 77.1, "C33": 199, "C44": 40.6, "C66": 62.9, "C16": -20.9}, "density_g_per_cm3": 5.99, "hydrostatic_bulk_modulus_GPa": 128, "bulk_modulus_bounds_GPa": [128, 129], "shear_modulus_bounds_GPa": [52.2, 58.0], "universal_anisotropy_index": 0.57, "bulk_over_shear_modulus": 2.33, "young_moduli_along_x_y_z_GPa": [183, 183, 163], "linear_compressibilities_along_x_y_z_per_TPa": [2.29, 2.29, 3.24], "longitudinal_sound_speed_km_per_s": 5.81, "transverse_sound_speed_km_per_s": 3.03, "mean_sound_speed_km_per_s": 3.39, "debye_temperature_K": 404, "minimum_lattice_thermal_conductivity_W_per_m_K": 1.1}, "ground_state": {"method": "r²SCAN", "program": "dft", "energy_above_hull_meV_per_atom": 96, "magnetic_order": "none"}, "run_times": {"this_property": ["r²SCAN relaxation in a fixed cell for the elastic constants, 5 runs (16 atoms, 96 k-points): from 12 s (3 steps) to 25 s (5 steps) on 16 vCPUs (AMD EPYC), summing to 91 s."]}}